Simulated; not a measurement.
{"formula": "La3BiS2", "space_group": "P-3m1", "property": "optical response and colour of a metal", "method": {"name": "r²SCAN+rVV10", "program": "dft", "known_error": "In our tests on 21 metals, its reflectance near 633 nm missed the measured one by 4 percentage points in the median, but by 19 to 28 in copper, TiN and AuAl₂, and in an earlier test by 38 in VN."}, "notes": ["The spectrum is that of independent particles, without local fields or spin–orbit coupling. The free electrons' damping isn't calculated, but taken as 0.1 eV. The transitions between bands are smeared by 0.1 eV, and their lifetimes, which would smooth peaks and dips, are left out.", "A reflectance is a flat surface's at normal incidence, and the colour is that of its mirror reflection in daylight. They and ε are means over polarisations. The film is free-standing and has that mean ε, and the sunlight is AM1.5G. The sphere is far smaller than the wavelength, and a value for a range is a mean over photon energy. The dip is the lowest clear local minimum from 390 to 750 nm, and its place is only rough.", "r²SCAN+rVV10 misplaces the f levels of La, so the transitions from or to them are unreliable.", "The lowest plasmon is taken as the first energy at which ε₁ rises through zero with an ε₂ under 2, or under 5 if that zero is sharp. The strongest peak of energy loss can lie far higher. Over 8 eV ε₁ often grazes zero, so the plasmon can be many eV wide, and another zero could have counted. Its energy hasn't been tested against measurement."], "values": {"unscreened_plasma_energy_of_free_electrons_eV": 2.88, "least_unscreened_plasma_energy_over_polarisations_eV": 2.18, "polarisation_of_plasmon_and_onset": "across c", "lowest_plasmon_eV": 11.83, "interband_onset_eV": null, "reflectance_percent": {"450 nm": 31, "550 nm": 26, "633 nm": 24, "650 nm": 25}, "permittivity_at_633_nm": {"ε1": 2.3, "ε2": 4.7}, "dip_in_reflectance": {"wavelength_nm": 600, "reflectance_percent": 23}, "interband_ε2": {"0.5 eV": 31, "0.75 eV": 26, "1 eV": 15, "1.25 eV": 11, "1.5 eV": 8.1, "2 eV": 4.5, "3 eV": 7.2, "5 eV": 5.8}, "colour_CIELAB": {"L*": 58, "a*": -2, "b*": -7, "C*": 8}, "sunlight_absorbed_by_an_opaque_piece_percent": 57, "daylight_through_a_10_nm_film_percent": 57, "width_of_hyperbolic_range_eV": 0.0, "absorption_of_a_small_sphere_in_water_um2_per_um3": {"400 to 700 nm": 18, "700 to 1350 nm": 16}, "mean_interband_ε2_from_800_to_2500_nm": 17}, "structure": {"cell": {"a": 4.334, "c": 10.56}, "sites": [["La", "1a", 0, 0, 0], ["La", "2d", "1/3", "2/3", 0.3061], ["Bi", "1b", 0, 0, 0.5], ["S", "2d", "1/3", "2/3", 0.8464]], "relaxed_in": "r²SCAN+rVV10", "starting_structure": "a calculated one from the Open Quantum Materials Database"}, "ground_state": {"method": "r²SCAN+rVV10", "program": "dft", "energy_above_hull_meV_per_atom": 58, "magnetic_order": "none"}, "notes_on_the_results": {"notes": ["The free electrons' plasma energy is 2.88 eV (3.2 across c and 2.2 along c). The plasmon is given for light polarised across c, where the crystal conducts best. That polarisation's ε₁ first rises through zero at 1.75 eV, but with an ε₂ of 5.3 that is too damped to count as a plasmon. The lowest zero that is sharp, or has little loss, is the plasmon at 11.83 eV.", "Up to 8 eV, the mean ε₂ of the transitions between bands has local peaks of 7.7 at 2.8 eV, 7.8 at 3.9 eV and 9.6 at 6.0 eV. For light polarised across c, the ε₂ of the transitions between bands is already over 1 at 0.3 eV, the lowest energy that is looked at, so no onset is given. A clear window, in which it stays under 1 just above the plasmon, is looked for only where the plasmon lies under 5 eV.", "At 633 nm, depending on the polarisation, it reflects 25% across c and 22% along c, a contrast of 3 points.", "Between 0.5 and 5 eV, a small sphere of it in water absorbs with its most prominent peak at 1.66 eV, where its cross-section for each volume is 26 μm² per μm³ and ε is −0.97 + 5.7i for the polarisation that absorbs most. By 5 eV that cross-section has risen further, to 39. The sphere's plasmon needs ε₁ near −3.5 and a small ε₂.", "From 0.33 eV to 0.79 eV, ε₁ is negative for one polarisation and positive for another, and that is the widest of several such stretches. But to count as hyperbolic it has to be larger in size than ε₂ in both, and no such range is 0.05 eV wide. Within that stretch it comes nearest at 0.50 eV, where ε is −70 + 41i across c and 27 + 31i along c."]}, "run_times": {"this_property": ["r²SCAN+rVV10 single point with independent-particle optics (6 atoms, 400 k-points, 115 bands, k·p interpolation between the k-points): 62 s on 4 vCPUs (AMD EPYC)."]}}